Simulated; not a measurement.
{"formula": "LaRhPd2Ga4", "space_group": "R-3m", "property": "electric field gradients and quadrupole couplings", "method": {"name": "r²SCAN", "program": "our DFT code", "known_error": "In our tests on 74 crystals, 83 quadrupole couplings of various elements lay typically 10% from the measured ones, and within 25% four times in five, though small ones can be far off."}, "notes": ["The gradients are for atoms at rest. Vzz is the tensor's principal value of largest size. A coupling is the size of eQVzz/h, for the isotope's tabulated quadrupole moment Q (Stone, IAEA, INDC(NDS)-0833, 2021). A site's number counts its element's sites in the structure's order.", "The gradient at Pd is what is left of large parts that cancel. In our repeats of gradients over 0.3 × 10²¹ V/m² that passed our other checks, our DFT code's and VASP's sizes differed by over a quarter at 3 of 36 sites of Pd and 12 of 55 of Pt."], "caution": "Some of these results are doubtful; see the notes after them.", "structure": {"cell": {"a": 4.254, "c": 27.322}, "sites": [["La", "3a", 0, 0, 0], ["Rh", "3b", 0, 0, 0.5], ["Pd", "6c", 0, 0, 0.2314], ["Ga", "6c", 0, 0, 0.134], ["Ga", "6c", 0, 0, 0.4045]], "relaxed_in": "r²SCAN", "starting_structure": "a calculated one from the Alexandria database"}, "values": {"sites": {"La": {"Vzz_1e21_V_per_m2": 6.09, "asymmetry": 0.0, "isotope": "139La", "quadrupole_coupling_size_MHz": 30.3, "highest_NQR_line_MHz": 6.5}, "Rh": {"Vzz_1e21_V_per_m2": null}, "Pd": {"Vzz_1e21_V_per_m2": -1.49, "asymmetry": 0.0, "isotope": "105Pd", "quadrupole_coupling_size_MHz": 23.7, "highest_NQR_line_MHz": 7.11}, "Ga1": {"Vzz_1e21_V_per_m2": 6.37, "asymmetry": 0.0, "Vzz_axis": "along c (towards a neighbouring Pd)", "isotope": "69Ga", "quadrupole_coupling_size_MHz": 26.3, "highest_NQR_line_MHz": 13.2}, "Ga2": {"Vzz_1e21_V_per_m2": -4.8, "asymmetry": 0.0, "Vzz_axis": "along c (towards a neighbouring Rh)", "isotope": "69Ga", "quadrupole_coupling_size_MHz": 19.9, "highest_NQR_line_MHz": 9.93}}}, "ground_state": {"method": "r²SCAN", "program": "our DFT code", "energy_above_hull_meV_per_atom": 71, "magnetic_order": "none"}, "notes_on_the_results": {"notes": ["In 10²¹ V/m², Vzz comes out as −0.07 (asymmetry 0.00) at Rh. That isn't given as a value, since it changes much with the k-points.", "By Löwdin's projections, Ga1's p orbital along the axis of Vzz holds 0.63 electrons, and the two across it 0.75 each on average; Ga2's p orbital along the axis of Vzz holds 0.81 electrons, and the two across it 0.72 each on average. These counts move charge from anions to cations, so they compare only between sites with like neighbours, and to about 0.03 electron. In our tests an imbalance of under 0.2 electron followed the gradient poorly.", "At La and Pd, a coarser mesh of k-points may change the gradient by up to a quarter, or by 0.04 × 10²¹ V/m² where it is small."]}, "run_times": {"this_property": ["Our DFT code, r²SCAN single point with electric field gradients (8 atoms, 3,267 k-points): 18 s on 16 vCPUs (AMD EPYC).", "Our DFT code, r²SCAN single point with electric field gradients (8 atoms, 1,350 k-points): 26 s on 4 vCPUs (AMD EPYC).", "Our DFT code, r²SCAN single point (8 atoms, 722 k-points): 27 s on 4 vCPUs (AMD EPYC).", "Together these used 8.3 vCPU-minutes."]}}